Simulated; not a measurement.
{"formula": "La2SiTe", "space_group": "P6_3/mmc", "property": "plasma frequency and Fermi velocity", "method": {"name": "r²SCAN+rVV10", "program": "The DFT code and BoltzTraP2 26.3.1", "known_error": "In our tests on 28 metals, its plasma frequencies missed the measured ones by 13% in the median and were mostly too high, most of all in the magnets Fe and FeSn, at 1.7 and 2.6 times the measured."}, "notes": ["BoltzTraP2 interpolated the bands from 7826 irreducible k-points. The sums over the Fermi surface are at 300 K, without spin–orbit coupling. The plasma frequency is Drude's, unscreened. All electrons are taken to have one mean free path λ, which isn't calculated. Correlations that make electrons heavier are left out."], "caution": "Some of these results are doubtful; see the notes after them.", "structure": {"cell": {"a": 4.455, "c": 15.307}, "sites": [["La", "4f", "1/3", "2/3", 0.6095], ["Si", "2a", 0, 0, 0], ["Te", "2c", "1/3", "2/3", 0.25]], "relaxed_in": "r²SCAN+rVV10", "starting_structure": "a calculated one from the Alexandria database"}, "values": {"plasma_frequency_eV": 0.72, "rms_fermi_velocity_1e5_m_per_s": 3.26, "resistivity_times_mean_free_path_1e-16_ohm_m2": 345, "lowest_plasma_frequency_eV": 0.46, "highest_plasma_frequency_eV": 0.81, "resistivity_times_mean_free_path_along_best_axis_1e-16_ohm_m2": 291, "resistivity_times_mean_free_path_along_worst_axis_1e-16_ohm_m2": 548}, "ground_state": {"method": "r²SCAN+rVV10", "program": "dft", "energy_above_hull_meV_per_atom": 64, "magnetic_order": "none"}, "notes_on_the_results": {"notes": ["The plasma frequency is 0.81 eV in the ab plane and 0.46 along c, with a root mean square of 0.72. On their own k-mesh, these sums have 0.061 states per eV and atom at the Fermi level.", "The resistivity times λ is 291 × 10⁻¹⁶ Ω m² in the ab plane and 548 along c, with a harmonic mean of 345.", "In this method it has few carriers, whose number rests on a slight overlap of the bands, so these figures are only rough.", "The remaining notes are on the crystal's structure and ground state.", "The ground state's bands, in r²SCAN+rVV10, touch or overlap only slightly, and that functional can close a real gap."]}, "run_times": {"this_property": ["r²SCAN+rVV10 single point with band energies (8 atoms, 243 k-points, bands at 32 k-points): 22 s on 4 vCPUs (Intel Xeon).", "r²SCAN+rVV10 single point with band energies, 16 runs (8 atoms, 243 k-points): from 9 s (bands at 81 k-points) to 92 s (bands at 1,395 k-points) on 16 vCPUs, summing to 10 min.", "BoltzTraP2, band interpolation and Boltzmann transport, 6 runs (8 atoms, 6 bands): from 3 s (32 irreducible k-points) to 63 s (2,790 irreducible k-points) on 4 vCPUs (AMD EPYC), summing to 85 s.", "BoltzTraP2, band interpolation and Boltzmann transport (8 atoms, 6 bands, 7,826 irreducible k-points): 6.0 min on 32 vCPUs (AMD EPYC).", "Together these used 6.1 vCPU-hours."]}}